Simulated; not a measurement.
{"formula": "Hf3Co2Rh", "space_group": "P4/mmm", "property": "magnetocrystalline anisotropy and orbital moments", "method": {"name": "r²SCAN with spin–orbit coupling, in the projected form, by second variation, summed by tetrahedra", "program": "dft", "known_error": "On 20 ferromagnetic metals in our tests, given their measured structures and orders, it had the measured easy direction for 16 and the anisotropy constant within a factor of two for 10, but another order can reverse its sign. r²SCAN has no unique form for spins that can tilt. On 60 random magnets with small cells, in the DFT code but with smearing, older PAW data and coarser k-meshes, the spin–orbit part in its multicollinear form, which we trust less, differed from the projected form's by a median of 21%, and had the other sign for 6. In the projected form, second variation came within 10% of self-consistent runs for 56 of the 58 of those that had both."}, "notes": ["The anisotropy field is 2K/M, the magnetic hardness is √(K/μ₀M²), and the bound on the energy product is for a coercivity as large as that field.", "With so heavy an element, second variation can be a third off a self-consistent result.", "The anisotropy is for 0 K, and includes the dipolar energy. We haven't tested the orbital moments against measurements.", "An element's sites are numbered as they come in the structure.", "The remaining notes are on the crystal's structure and ground state.", "r²SCAN puts the magnetic metals Cr, Fe and Co too low in energy beside many of their compounds, so one that has been made can seem unstable, most of all where that element is among its competing phases.", "r²SCAN can give a metal moments that are too large, or that the real one lacks, and can choose the wrong order."], "values": {"anisotropy_constant_MJ_per_m3": 0.3, "anisotropy_energy_meV_per_magnetic_atom": 0.091, "easy_axis": "c", "direction_is_clear_of_the_k_point_error": true, "anisotropy_field_T": 2.5, "magnetic_hardness_parameter": 2.05, "bound_on_the_energy_product_kJ_per_m3": 18, "spin_magnetisation_T": 0.3, "orbital_moments_μB": {"spins along c": {"Hf1": -0.011, "Hf2": -0.004, "Co": 0.068, "Rh": 0.004}, "spins along a": {"Hf1": -0.01, "Hf2": -0.003, "Co": 0.069, "Rh": 0.015}}}, "structure": {"cell": {"a": 3.209, "c": 9.545}, "sites": [["Hf", "1a", 0, 0, 0], ["Hf", "2g", 0, 0, 0.3278], ["Co", "2h", 0.5, 0.5, 0.167], ["Rh", "1d", 0.5, 0.5, 0.5]], "relaxed_in": "r²SCAN", "starting_structure": "a calculated one from the Alexandria database"}, "ground_state": {"method": "r²SCAN", "program": "dft", "energy_above_hull_meV_per_atom": 18, "magnetic_order": "ferromagnetic"}, "notes_on_the_results": {"notes": ["Spin–orbit coupling is added to the collinear state by second variation. In r²SCAN the spin moments within atomic spheres are Hf1 −0.13, Hf2 −0.06, Co 1.53, Rh 0.14 μB.", "The easy axis is c. Spins at right angles to it, along a, cost 0.091 meV per magnetic atom more, so K = 0.297 MJ/m³, to within about 0.042 from the k-points and how they are summed.", "In meV per magnetic atom, the energy along a less that along c is made of +0.093 from spin–orbit coupling in second variation with smearing, +0.004 from removing the smearing and −0.005 from the dipolar fields between the atoms (without a sample's shape). Half the change in each element's spin–orbit energy is Hf +0.103, Co −0.013, Rh +0.005. That splits what two elements cause together equally between them, and would add up to the first part if second order were exact.", "Orbital moments are means over a site's atoms, projected on orthogonalised (Löwdin) atomic orbitals, in second variation, and positive where parallel to the atom's spin.", "The dipolar part is summed over the spin density of the run without spin–orbit coupling. It leaves out each atom's field on itself, taking an atom to be all the points that lie nearest to it.", "In its projected form, r²SCAN sees the spin density only along the direction that is being tested, so a tilt of the spins away from that direction has no exchange field.", "The finest k-mesh has 11,664 points. The directions' energies are summed on it by tetrahedra, which have no smearing but converge more slowly with the k-mesh. The density, the spin and orbital moments and the elements' shares have a Gaussian smearing of 0.1 eV. The PAW data and the cutoff, of 561 eV, are the defaults of the DFT code."]}, "run_times": {"this_property": ["r²SCAN single point (6 atoms, 432 k-points, spin-polarised): 31 s on 4 vCPUs (Intel Xeon).", "NumPy and SciPy, dipolar sum over the spin density: 4 s on 4 vCPUs (Intel Xeon).", "r²SCAN single point with force-theorem magnetic anisotropy, continued from the converged state, 2 runs (6 atoms, 432 k-points, spin-polarised): 3.9 min (3,456-point k-mesh for the non-self-consistent bands) and 7.9 min (11,664-point k-mesh for the non-self-consistent bands) on 4 vCPUs (Intel Xeon).", "Together these used 49 vCPU-minutes."]}}